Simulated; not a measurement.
{"formula": "La6AuZn", "space_group": "I4/mmm", "property": "magnetic ground state among collinear orders", "method": {"name": "r²SCAN", "program": "dft", "known_error": "On metals with no moment on V to Ni or in an f shell in our tests, it told rightly whether a magnet has a net moment or is an antiferromagnet in 4 of 7, gave moments to 7 of 18 that have no magnetic order, and made weak magnets' moments several times too large. Its competing phases and elements may have used any of our builds. Put on one zero, their energies agreed within 0.13 meV per atom in nine of ten, but about one magnetic run in fifty ended in another state."}, "notes": ["The moments are spins alone, and a site's is that within a sphere whose radius is about 0.4 of its atom's shortest bond.", "A label such as La2 counts that element's sites, in the structure's order.", "The values with spin–orbit coupling rest on a further run, with no atom moved and the spins started along c. All the others leave it out.", "r²SCAN can give a metal moments that are too large, or that the real one lacks, and can choose the wrong order."], "caution": "Some of these results are doubtful; see the notes after them.", "structure": {"cell": {"a": 5.399, "c": 17.896}, "sites": [["La", "4e", 0, 0, 0.2518], ["La", "8g", 0, 0.5, 0.1017], ["Au", "2a", 0, 0, 0], ["Zn", "2b", 0, 0, 0.5]], "relaxed_in": "r²SCAN", "starting_structure": "a calculated one from the Alexandria database"}, "values": {"magnetic_order": "antiferromagnetic", "kind_of_order_is_decided_in_this_method": true, "net_moment_μB_per_formula_unit": 0.0, "site_moments_μB": {"La2": [0.27, -0.27], "Zn": [0.11, -0.11]}, "with_spin_orbit": {"sizes_of_spin_moments_μB": {"La": {"from": 0.03, "to": 0.27}}}, "without_it_on_the_same_k_points": {"sizes_of_spin_moments_μB": {"La": {"from": 0.03, "to": 0.27}}}, "list_of_orders": [{"order": "the ground state's order (spins opposed in none of the La2–La2 pairs at 3.60 Å and all at 5.15 Å)", "energy_meV_per_magnetic_atom": -62}, {"order": "spins opposed in all of the La2–La2 pairs at 3.60 Å and all at 5.15 Å", "energy_meV_per_magnetic_atom": -31}, {"order": "parallel spins (0.1 μB on La)", "energy_meV_per_magnetic_atom": 0}, {"order": "no moments", "energy_meV_per_magnetic_atom": 2.1}]}, "ground_state": {"method": "r²SCAN", "program": "dft", "energy_above_hull_meV_per_atom": 16}, "notes_on_the_results": {"notes": ["By their coarse meshes of k-points, the list's energies can be several meV off.", "Spins are parallel out to 5.27 Å, and opposed in all of the La2–La2 pairs at 5.31 Å and in none at 5.40 Å. The spins form (001) layers 3.6 to 5.3 Å apart, two up and two down.", "This is the lowest state found from eight collinear starts. The list's distances and energies, per magnetic atom, are from rougher runs with fewer k-points, on the structure relaxed from parallel spins. With the two compared states relaxed and with the full k-points, this state lies 69 meV per magnetic atom below parallel spins. The atoms that count as magnetic here are 2/3 of the La."]}}